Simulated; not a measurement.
{"material": "amorphous Si₀.₈Y₀.₂O₁.₆₃N₀.₁₈ on GaN", "family": "amorphous insulators on GaN and silicon carbide", "design": {"channel": "GaN", "host": "Si", "guest": "Y", "share": 0.2, "nitrogen": 0.1}, "what": "one periodic stack of amorphous Si₀.₈Y₀.₂O₁.₆₃N₀.₁₈ and GaN(0001), with two interfaces", "formula": "Ga120Y9H18N129O81Si36", "method": "Quenched from the melt with the learned potential PET-MAD, and partly relaxed in r²SCAN with the channel's inner planes held. The barriers use this stack's line-up, HSE06 edges for the channel, and dielectric-dependent PBE0 edges for the vibrating glass. The channel is two mirrored halves, whose backs are capped with hydrogen and face each other across a gap.", "check_against_measurements": {"summary": "Barriers for holes were compared with 18 photoemission values from three groups, mostly of simple oxides on GaN. A change of insulator within one group's values was 0.63 eV off, against 1.03 eV for predicting no change, but among the metal oxides alone it was hardly better than predicting no change. Barriers for electrons failed the same check (1.6 eV off, no better than no change), and oxynitrides, the interface's own dipole and the other properties are unchecked.", "properties": {"barrier for holes": {"bar": "missed, with an error in a change of 0.63 eV, where 0.5 was allowed and predicting no change gives 1.03", "least_change_taken_as_resolved": "0.65 eV"}}, "failed": {"barrier for electrons": "an error in a change of 1.63 eV, against a bar of 0.50 and 1.60 for predicting no change"}}, "known_limit": "Against 12 measured cases on GaN and SiC, ten of this method's conduction edges were within about 0.8 eV, as often high as low. MgO's was about 3 eV too low, and that of an oxide of Al and Ti 1.5 eV too high. So a change in the barrier for electrons between insulators was no better than predicting none.", "caveats": ["By our own rule, a cell is partly crystallised if its cations' strongest Bragg peak is over half a perfect crystal's. Glassy ones have 0.15 to 0.4 of it, and some lie between.", "The hybrid's gaps of these glasses can miss those of real films by about 2 eV either way. Silica's is 9.9 eV against a measured 8.9 (Afanas'ev and Stesmans, 2000), and MgO's barriers on GaN are 2.3 eV for holes and 0.1 for electrons, against a measured 1.2 and 2.8 (Supardan and colleagues, 2019)."], "against_photoemission": "This very pair wasn't compared. In the check's SiO₂ on GaN, the barrier for holes is within 0.1 eV of the median of 2 series of measurements (whose values span 1.2 eV). Nitrogen moves the valence edge, and this design may miss by another amount.", "quench_ps": 13.8, "partly_crystallised": false, "strongest_bragg_peak_of_the_cations": 0.244, "barriers_ev": {"electrons": 2.859, "holes": 1.553}, "r2scan_gap_at_one_k_point_ev": 1.5, "largest_force_left_ev_angstrom": 0.056, "structure_from_learned_potential": {"lattice_angstrom": [[9.567, 5.524, 0.0], [-9.567, 5.524, 0.0], [0.0, 0.0, 48.039]], "sites_fractional": [["Ga", 0.9966, 0.4986, 0.5828], ["Ga", 0.1577, 0.8363, 0.5867], ["Ga", 0.0006, 0.9957, 0.5872], ["Ga", 0.1653, 0.3338, 0.5839], ["Ga", 0.3299, 0.6778, 0.5898], ["Ga", 0.3312, 0.1651, 0.5771], ["Ga", 0.4983, 0.5018, 0.5865], ["Ga", 0.6671, 0.8344, 0.5774], ["Ga", 0.4995, 0.0056, 0.5812], ["Ga", 0.6681, 0.3361, 0.5849], ["Ga", 0.8318, 0.6647, 0.582], ["Ga", 0.8364, 0.1694, 0.5872], ["N", 0.1652, 0.6717, 0.5724], ["N", 0.3261, 0.9966, 0.5686], ["N", 0.1633, 0.164, 0.57], ["N", 0.3333, 0.5087, 0.5741], ["N", 0.4981, 0.834, 0.5713], ["N", 0.4978, 0.3349, 0.5707], ["N", 0.6624, 0.6657, 0.5697], ["N", 0.8362, 0.0015, 0.5714], ["N", 0.6716, 0.1709, 0.5715], ["N", 0.8316, 0.4987, 0.569], ["N", 0.9964, 0.8338, 0.5706], ["N", 0.9991, 0.3319, 0.5702], ["Ga", 0.1669, 0.6678, 0.5313], ["Ga", 0.3313, 0.998, 0.5287], ["Ga", 0.1646, 0.166, 0.5295], ["Ga", 0.3336, 0.5022, 0.5318], ["Ga", 0.4976, 0.832, 0.5298], ["Ga", 0.5015, 0.3351, 0.5298], ["Ga", 0.6662, 0.6651, 0.5292], ["Ga", 0.8361, 0.0025, 0.5302], ["Ga", 0.6692, 0.1686, 0.5306], ["Ga", 0.8335, 0.4995, 0.5295], ["Ga", 0.0007, 0.8342, 0.5303], ["Ga", 0.9995, 0.3329, 0.5302], ["N", 0.0, 0.5, 0.5167], ["N", 0.1667, 0.8333, 0.5167], ["N", 0.0, 0.0, 0.5167], ["N", 0.1667, 0.3333, 0.5167], ["N", 0.3333, 0.6667, 0.5167], ["N", 0.3333, 0.1667, 0.5167], ["N", 0.5, 0.5, 0.5167], ["N", 0.6667, 0.8333, 0.5167], ["N", 0.5, 0.0, 0.5167], ["N", 0.6667, 0.3333, 0.5167], ["N", 0.8333, 0.6667, 0.5167], ["N", 0.8333, 0.1667, 0.5167], ["Ga", 0.0, 0.5, 0.4759], ["Ga", 0.1667, 0.8333, 0.4759], ["Ga", 0.0, 0.0, 0.4759], ["Ga", 0.1667, 0.3333, 0.4759], ["Ga", 0.3333, 0.6667, 0.4759], ["Ga", 0.3333, 0.1667, 0.4759], ["Ga", 0.5, 0.5, 0.4759], ["Ga", 0.6667, 0.8333, 0.4759], ["Ga", 0.5, 0.0, 0.4759], ["Ga", 0.6667, 0.3333, 0.4759], ["Ga", 0.8333, 0.6667, 0.4759], ["Ga", 0.8333, 0.1667, 0.4759], ["N", 0.1667, 0.6667, 0.4626], ["N", 0.3333, 1.0, 0.4626], ["N", 0.1667, 0.1667, 0.4626], ["N", 0.3333, 0.5, 0.4626], ["N", 0.5, 0.8333, 0.4626], ["N", 0.5, 0.3333, 0.4626], ["N", 0.6667, 0.6667, 0.4626], ["N", 0.8333, 1.0, 0.4626], ["N", 0.6667, 0.1667, 0.4626], ["N", 0.8333, 0.5, 0.4626], ["N", 0.0, 0.8333, 0.4626], ["N", 1.0, 0.3333, 0.4626], ["Ga", 0.1667, 0.6667, 0.4219], ["Ga", 0.3333, 1.0, 0.4219], ["Ga", 0.1667, 0.1667, 0.4219], ["Ga", 0.3333, 0.5, 0.4219], ["Ga", 0.5, 0.8333, 0.4219], ["Ga", 0.5, 0.3333, 0.4219], ["Ga", 0.6667, 0.6667, 0.4219], ["Ga", 0.8333, 1.0, 0.4219], ["Ga", 0.6667, 0.1667, 0.4219], ["Ga", 0.8333, 0.5, 0.4219], ["Ga", 0.0, 0.8333, 0.4219], ["Ga", 1.0, 0.3333, 0.4219], ["N", 0.0, 0.5, 0.4085], ["N", 0.1667, 0.8333, 0.4085], ["N", 0.0, 0.0, 0.4085], ["N", 0.1667, 0.3333, 0.4085], ["N", 0.3333, 0.6667, 0.4085], ["N", 0.3333, 0.1667, 0.4085], ["N", 0.5, 0.5, 0.4085], ["N", 0.6667, 0.8333, 0.4085], ["N", 0.5, 0.0, 0.4085], ["N", 0.6667, 0.3333, 0.4085], ["N", 0.8333, 0.6667, 0.4085], ["N", 0.8333, 0.1667, 0.4085], ["Ga", 0.0, 0.5, 0.3678], ["Ga", 0.1667, 0.8333, 0.3678], ["Ga", 0.0, 0.0, 0.3678], ["Ga", 0.1667, 0.3333, 0.3678], ["Ga", 0.3333, 0.6667, 0.3678], ["Ga", 0.3333, 0.1667, 0.3678], ["Ga", 0.5, 0.5, 0.3678], ["Ga", 0.6667, 0.8333, 0.3678], ["Ga", 0.5, 0.0, 0.3678], ["Ga", 0.6667, 0.3333, 0.3678], ["Ga", 0.8333, 0.6667, 0.3678], ["Ga", 0.8333, 0.1667, 0.3678], ["N", 0.1667, 0.6667, 0.3545], ["N", 0.3333, 1.0, 0.3545], ["N", 0.1667, 0.1667, 0.3545], ["N", 0.3333, 0.5, 0.3545], ["N", 0.5, 0.8333, 0.3545], ["N", 0.5, 0.3333, 0.3545], ["N", 0.6667, 0.6667, 0.3545], ["N", 0.8333, 1.0, 0.3545], ["N", 0.6667, 0.1667, 0.3545], ["N", 0.8333, 0.5, 0.3545], ["N", 0.0, 0.8333, 0.3545], ["N", 1.0, 0.3333, 0.3545], ["H", 0.3333, 1.0, 0.3332], ["H", 0.1667, 0.1667, 0.3332], ["H", 0.3333, 0.5, 0.3332], ["H", 0.5, 0.8333, 0.3332], ["H", 0.6667, 0.6667, 0.3332], ["H", 0.6667, 0.1667, 0.3332], ["H", 0.8333, 0.5, 0.3332], ["H", 0.0, 0.8333, 0.3332], ["H", 1.0, 0.3333, 0.3332], ["Ga", 0.9992, 0.4989, 0.9982], ["Ga", 0.1675, 0.8303, 0.0009], ["Ga", 0.0018, 0.9986, 0.0018], ["Ga", 0.1715, 0.3423, 0.0021], ["Ga", 0.338, 0.6728, 0.9982], ["Ga", 0.3339, 0.167, 0.006], ["Ga", 0.4968, 0.5051, 0.998], ["Ga", 0.6674, 0.836, 0.0009], ["Ga", 0.5016, 0.0034, 0.9981], ["Ga", 0.6695, 0.3344, 0.0007], ["Ga", 0.8348, 0.6675, 0.0034], ["Ga", 0.8299, 0.165, 0.9971], ["N", 0.1657, 0.6642, 0.0128], ["N", 0.3323, 0.9989, 0.0135], ["N", 0.1682, 0.1702, 0.0135], ["N", 0.3375, 0.507, 0.0149], ["N", 0.5022, 0.84, 0.0135], ["N", 0.5015, 0.337, 0.0119], ["N", 0.6658, 0.6664, 0.0131], ["N", 0.838, 0.005, 0.0133], ["N", 0.6677, 0.1677, 0.0134], ["N", 0.8334, 0.4991, 0.0139], ["N", 0.0033, 0.8332, 0.0154], ["N", 0.9959, 0.3303, 0.0123], ["Ga", 0.1667, 0.6653, 0.0535], ["Ga", 0.3336, 0.9981, 0.0546], ["Ga", 0.1657, 0.1673, 0.0549], ["Ga", 0.3346, 0.502, 0.0543], ["Ga", 0.4996, 0.8337, 0.0537], ["Ga", 0.502, 0.3361, 0.0542], ["Ga", 0.6657, 0.6666, 0.0539], ["Ga", 0.8336, 0.0015, 0.0539], ["Ga", 0.6672, 0.166, 0.0537], ["Ga", 0.8343, 0.4996, 0.0543], ["Ga", 0.001, 0.8333, 0.0551], ["Ga", 0.9981, 0.3324, 0.0533], ["N", 0.0, 0.5, 0.0674], ["N", 0.1667, 0.8333, 0.0674], ["N", 0.0, 0.0, 0.0674], ["N", 0.1667, 0.3333, 0.0674], ["N", 0.3333, 0.6667, 0.0674], ["N", 0.3333, 0.1667, 0.0674], ["N", 0.5, 0.5, 0.0674], ["N", 0.6667, 0.8333, 0.0674], ["N", 0.5, 0.0, 0.0674], ["N", 0.6667, 0.3333, 0.0674], ["N", 0.8333, 0.6667, 0.0674], ["N", 0.8333, 0.1667, 0.0674], ["Ga", 0.0, 0.5, 0.1081], ["Ga", 0.1667, 0.8333, 0.1081], ["Ga", 0.0, 0.0, 0.1081], ["Ga", 0.1667, 0.3333, 0.1081], ["Ga", 0.3333, 0.6667, 0.1081], ["Ga", 0.3333, 0.1667, 0.1081], ["Ga", 0.5, 0.5, 0.1081], ["Ga", 0.6667, 0.8333, 0.1081], ["Ga", 0.5, 0.0, 0.1081], ["Ga", 0.6667, 0.3333, 0.1081], ["Ga", 0.8333, 0.6667, 0.1081], ["Ga", 0.8333, 0.1667, 0.1081], ["N", 0.1667, 0.6667, 0.1215], ["N", 0.3333, 1.0, 0.1215], ["N", 0.1667, 0.1667, 0.1215], ["N", 0.3333, 0.5, 0.1215], ["N", 0.5, 0.8333, 0.1215], ["N", 0.5, 0.3333, 0.1215], ["N", 0.6667, 0.6667, 0.1215], ["N", 0.8333, 1.0, 0.1215], ["N", 0.6667, 0.1667, 0.1215], ["N", 0.8333, 0.5, 0.1215], ["N", 0.0, 0.8333, 0.1215], ["N", 1.0, 0.3333, 0.1215], ["Ga", 0.1667, 0.6667, 0.1622], ["Ga", 0.3333, 1.0, 0.1622], ["Ga", 0.1667, 0.1667, 0.1622], ["Ga", 0.3333, 0.5, 0.1622], ["Ga", 0.5, 0.8333, 0.1622], ["Ga", 0.5, 0.3333, 0.1622], ["Ga", 0.6667, 0.6667, 0.1622], ["Ga", 0.8333, 1.0, 0.1622], ["Ga", 0.6667, 0.1667, 0.1622], ["Ga", 0.8333, 0.5, 0.1622], ["Ga", 0.0, 0.8333, 0.1622], ["Ga", 1.0, 0.3333, 0.1622], ["N", 0.0, 0.5, 0.1755], ["N", 0.1667, 0.8333, 0.1755], ["N", 0.0, 0.0, 0.1755], ["N", 0.1667, 0.3333, 0.1755], ["N", 0.3333, 0.6667, 0.1755], ["N", 0.3333, 0.1667, 0.1755], ["N", 0.5, 0.5, 0.1755], ["N", 0.6667, 0.8333, 0.1755], ["N", 0.5, 0.0, 0.1755], ["N", 0.6667, 0.3333, 0.1755], ["N", 0.8333, 0.6667, 0.1755], ["N", 0.8333, 0.1667, 0.1755], ["Ga", 0.0, 0.5, 0.2163], ["Ga", 0.1667, 0.8333, 0.2163], ["Ga", 0.0, 0.0, 0.2163], ["Ga", 0.1667, 0.3333, 0.2163], ["Ga", 0.3333, 0.6667, 0.2163], ["Ga", 0.3333, 0.1667, 0.2163], ["Ga", 0.5, 0.5, 0.2163], ["Ga", 0.6667, 0.8333, 0.2163], ["Ga", 0.5, 0.0, 0.2163], ["Ga", 0.6667, 0.3333, 0.2163], ["Ga", 0.8333, 0.6667, 0.2163], ["Ga", 0.8333, 0.1667, 0.2163], ["N", 0.1667, 0.6667, 0.2296], ["N", 0.3333, 1.0, 0.2296], ["N", 0.1667, 0.1667, 0.2296], ["N", 0.3333, 0.5, 0.2296], ["N", 0.5, 0.8333, 0.2296], ["N", 0.5, 0.3333, 0.2296], ["N", 0.6667, 0.6667, 0.2296], ["N", 0.8333, 1.0, 0.2296], ["N", 0.6667, 0.1667, 0.2296], ["N", 0.8333, 0.5, 0.2296], ["N", 0.0, 0.8333, 0.2296], ["N", 1.0, 0.3333, 0.2296], ["H", 0.3333, 1.0, 0.2508], ["H", 0.1667, 0.1667, 0.2508], ["H", 0.3333, 0.5, 0.2508], ["H", 0.5, 0.8333, 0.2508], ["H", 0.6667, 0.6667, 0.2508], ["H", 0.6667, 0.1667, 0.2508], ["H", 0.8333, 0.5, 0.2508], ["H", 0.0, 0.8333, 0.2508], ["H", 1.0, 0.3333, 0.2508], ["O", 0.4645, 0.7314, 0.7184], ["O", 0.721, 0.0821, 0.8233], ["Si", 0.0637, 0.5329, 0.8729], ["Si", 0.0255, 0.2027, 0.7011], ["O", 0.7866, 0.6572, 0.8493], ["O", 0.8668, 0.5989, 0.7106], ["O", 0.6363, 0.1351, 0.6566], ["O", 0.8875, 0.3161, 0.6683], ["Si", 0.332, 0.897, 0.634], ["O", 0.3778, 0.6489, 0.8328], ["O", 0.5723, 0.3868, 0.7378], ["Y", 0.9116, 0.8798, 0.8371], ["O", 0.4726, 0.7255, 0.8843], ["O", 0.8978, 0.2057, 0.7172], ["O", 0.6668, 0.3679, 0.6217], ["O", 0.1048, 0.0308, 0.8109], ["O", 0.6254, 0.9281, 0.9177], ["N", 0.8646, 0.1503, 0.6252], ["O", 0.7629, 0.8941, 0.8003], ["O", 0.0848, 0.4589, 0.7506], ["Si", 0.659, 0.2483, 0.8821], ["O", 0.1569, 0.8241, 0.9603], ["Si", 0.9981, 0.4578, 0.6513], ["O", 0.6406, 0.2128, 0.915], ["Si", 0.1713, 0.9281, 0.8106], ["O", 0.787, 0.354, 0.7624], ["O", 0.1675, 0.0243, 0.6755], ["O", 0.8167, 0.6509, 0.6191], ["O", 0.5112, 0.861, 0.7965], ["O", 0.4301, 0.626, 0.6661], ["O", 0.9742, 0.4782, 0.9603], ["O", 0.6983, 0.8579, 0.9641], ["Y", 0.7243, 0.9525, 0.7161], ["Si", 0.8944, 0.8762, 0.9049], ["O", 0.9808, 0.9355, 0.8773], ["O", 0.0334, 0.9728, 0.9655], ["O", 0.2174, 0.6741, 0.8722], ["O", 0.7253, 0.7618, 0.8999], ["N", 0.5282, 0.1777, 0.8577], ["O", 0.9516, 0.1418, 0.8472], ["O", 0.2998, 0.4045, 0.7563], ["O", 0.5193, 0.9657, 0.7029], ["O", 0.0324, 0.7776, 0.8166], ["N", 0.309, 0.2003, 0.7221], ["Si", 0.0137, 0.8291, 0.9538], ["Si", 0.6517, 0.2008, 0.7691], ["N", 0.3487, 0.6777, 0.9597], ["O", 0.6698, 0.7283, 0.6972], ["Si", 0.6815, 0.5142, 0.6322], ["O", 0.141, 0.3655, 0.7986], ["O", 0.2726, 0.4884, 0.9187], ["Si", 0.1623, 0.0477, 0.7089], ["O", 0.0404, 0.1913, 0.6682], ["Y", 0.8455, 0.5151, 0.9338], ["Si", 0.1738, 0.834, 0.7517], ["Si", 0.6976, 0.7459, 0.7815], ["O", 0.4707, 0.5067, 0.9603], ["Si", 0.4797, 0.2324, 0.7263], ["Y", 0.9267, 0.4232, 0.7237], ["O", 0.2772, 0.7231, 0.6852], ["Si", 0.5614, 0.2686, 0.8255], ["O", 0.7756, 0.6557, 0.7804], ["Si", 0.7956, 0.5214, 0.8545], ["O", 0.7727, 0.0266, 0.6759], ["O", 0.9573, 0.5537, 0.852], ["O", 0.1732, 0.3418, 0.7088], ["O", 0.1526, 0.2922, 0.6204], ["Si", 0.3911, 0.004, 0.8618], ["Si", 0.2962, 0.6422, 0.6577], ["Y", 0.0542, 0.3632, 0.9312], ["Si", 0.4285, 0.6925, 0.8009], ["O", 0.1969, 0.3797, 0.9652], ["O", 0.1568, 0.491, 0.6572], ["Si", 0.0768, 0.9223, 0.6482], ["N", 0.1723, 0.8763, 0.6261], ["O", 0.5216, 0.1411, 0.7472], ["Si", 0.1974, 0.4573, 0.7711], ["Si", 0.8827, 0.6319, 0.6769], ["O", 0.2799, 0.982, 0.8368], ["Si", 0.0764, 0.262, 0.8691], ["O", 0.9559, 0.7921, 0.6669], ["O", 0.4437, 0.8953, 0.8515], ["O", 0.2996, 0.6223, 0.7801], ["O", 0.6836, 0.3281, 0.9615], ["O", 0.7216, 0.4112, 0.8283], ["O", 0.0406, 0.6848, 0.7592], ["Si", 0.338, 0.524, 0.9495], ["Y", 0.6968, 0.6007, 0.7307], ["O", 0.3496, 0.9647, 0.8938], ["Si", 0.7905, 0.0959, 0.8533], ["O", 0.7001, 0.0765, 0.769], ["N", 0.3287, 0.7383, 0.6284], ["Si", 0.5028, 0.6427, 0.6956], ["O", 0.2996, 0.8212, 0.7371], ["O", 0.0237, 0.0647, 0.7148], ["N", 0.79, 0.1452, 0.9554], ["O", 0.4487, 0.4909, 0.7101], ["O", 0.9695, 0.4684, 0.6197], ["O", 0.4492, 0.3098, 0.8173], ["Si", 0.6727, 0.9812, 0.797], ["Si", 0.7528, 0.9823, 0.9422], ["Y", 0.3584, 0.8561, 0.933], ["O", 0.7275, 0.4231, 0.8828], ["O", 0.5221, 0.2041, 0.6955], ["O", 0.0818, 0.4089, 0.8606], ["O", 0.8826, 0.9875, 0.9252], ["N", 0.4964, 0.0369, 0.9598], ["O", 0.4611, 0.0148, 0.6167], ["Si", 0.6326, 0.8334, 0.8919], ["O", 0.3673, 0.9673, 0.6651], ["Si", 0.5143, 0.0748, 0.6788], ["O", 0.9669, 0.7952, 0.921], ["Y", 0.9124, 0.5785, 0.7934], ["O", 0.5397, 0.5157, 0.6234], ["Si", 0.6462, 0.1729, 0.9482], ["Y", 0.2379, 0.2592, 0.817], ["Si", 0.7895, 0.1515, 0.6559], ["O", 0.5857, 0.1886, 0.7996], ["O", 0.0144, 0.2207, 0.8993], ["O", 0.2157, 0.2673, 0.8597], ["O", 0.9989, 0.5066, 0.9042], ["Si", 0.3095, 0.3579, 0.7247], ["O", 0.7034, 0.7971, 0.7502], ["O", 0.7185, 0.9367, 0.8657], ["Si", 0.3789, 0.8108, 0.7105], ["O", 0.7755, 0.2083, 0.8719], ["O", 0.5425, 0.6443, 0.7939], ["O", 0.1365, 0.9178, 0.7284], ["Si", 0.0222, 0.1602, 0.635], ["O", 0.8777, 0.6822, 0.9655], ["O", 0.237, 0.9255, 0.7804], ["N", 0.0174, 0.0071, 0.6269], ["O", 0.9888, 0.574, 0.6703], ["Si", 0.3733, 0.7325, 0.86], ["O", 0.7226, 0.5344, 0.6655]]}, "structure_after_r2scan": {"lattice_angstrom": [[9.567, 5.524, 0.0], [-9.567, 5.524, 0.0], [0.0, 0.0, 48.039]], "sites_fractional": [["Ga", 0.9969, 0.4964, 0.583], ["Ga", 0.1588, 0.8339, 0.5868], ["Ga", 0.0015, 0.993, 0.587], ["Ga", 0.1654, 0.331, 0.5837], ["Ga", 0.33, 0.6733, 0.5897], ["Ga", 0.3314, 0.164, 0.5774], ["Ga", 0.499, 0.5, 0.5862], ["Ga", 0.6676, 0.8331, 0.5777], ["Ga", 0.4989, 0.0027, 0.5814], ["Ga", 0.6683, 0.3343, 0.5849], ["Ga", 0.8322, 0.6628, 0.5821], ["Ga", 0.8377, 0.1672, 0.5873], ["N", 0.1658, 0.6694, 0.5724], ["N", 0.3266, 0.9957, 0.5688], ["N", 0.1635, 0.162, 0.5698], ["N", 0.3335, 0.5058, 0.5738], ["N", 0.498, 0.8314, 0.5712], ["N", 0.4985, 0.3334, 0.5706], ["N", 0.6635, 0.6645, 0.5698], ["N", 0.8372, 0.9996, 0.5714], ["N", 0.6715, 0.1684, 0.5718], ["N", 0.8322, 0.497, 0.5691], ["N", 0.9974, 0.8314, 0.5706], ["N", 0.9996, 0.3303, 0.5702], ["Ga", 0.1668, 0.6675, 0.5314], ["Ga", 0.3313, 0.998, 0.5289], ["Ga", 0.1648, 0.1659, 0.5295], ["Ga", 0.3336, 0.5019, 0.5318], ["Ga", 0.4976, 0.8318, 0.5299], ["Ga", 0.5014, 0.3348, 0.5298], ["Ga", 0.6663, 0.6651, 0.5293], ["Ga", 0.8361, 0.0023, 0.5303], ["Ga", 0.6692, 0.1684, 0.5308], ["Ga", 0.8336, 0.4994, 0.5296], ["Ga", 0.0007, 0.834, 0.5304], ["Ga", 0.9995, 0.3328, 0.5303], ["N", 0.0, 0.5, 0.5167], ["N", 0.1667, 0.8333, 0.5167], ["N", 0.0, 0.0, 0.5167], ["N", 0.1667, 0.3333, 0.5167], ["N", 0.3333, 0.6667, 0.5167], ["N", 0.3333, 0.1667, 0.5167], ["N", 0.5, 0.5, 0.5167], ["N", 0.6667, 0.8333, 0.5167], ["N", 0.5, 0.0, 0.5167], ["N", 0.6667, 0.3333, 0.5167], ["N", 0.8333, 0.6667, 0.5167], ["N", 0.8333, 0.1667, 0.5167], ["Ga", 0.0, 0.5, 0.4759], ["Ga", 0.1667, 0.8333, 0.4759], ["Ga", 0.0, 0.0, 0.4759], ["Ga", 0.1667, 0.3333, 0.4759], ["Ga", 0.3333, 0.6667, 0.4759], ["Ga", 0.3333, 0.1667, 0.4759], ["Ga", 0.5, 0.5, 0.4759], ["Ga", 0.6667, 0.8333, 0.4759], ["Ga", 0.5, 0.0, 0.4759], ["Ga", 0.6667, 0.3333, 0.4759], ["Ga", 0.8333, 0.6667, 0.4759], ["Ga", 0.8333, 0.1667, 0.4759], ["N", 0.1667, 0.6667, 0.4626], ["N", 0.3333, 1.0, 0.4626], ["N", 0.1667, 0.1667, 0.4626], ["N", 0.3333, 0.5, 0.4626], ["N", 0.5, 0.8333, 0.4626], ["N", 0.5, 0.3333, 0.4626], ["N", 0.6667, 0.6667, 0.4626], ["N", 0.8333, 1.0, 0.4626], ["N", 0.6667, 0.1667, 0.4626], ["N", 0.8333, 0.5, 0.4626], ["N", 0.0, 0.8333, 0.4626], ["N", 1.0, 0.3333, 0.4626], ["Ga", 0.1667, 0.6667, 0.4219], ["Ga", 0.3333, 1.0, 0.4219], ["Ga", 0.1667, 0.1667, 0.4219], ["Ga", 0.3333, 0.5, 0.4219], ["Ga", 0.5, 0.8333, 0.4219], ["Ga", 0.5, 0.3333, 0.4219], ["Ga", 0.6667, 0.6667, 0.4219], ["Ga", 0.8333, 1.0, 0.4219], ["Ga", 0.6667, 0.1667, 0.4219], ["Ga", 0.8333, 0.5, 0.4219], ["Ga", 0.0, 0.8333, 0.4219], ["Ga", 1.0, 0.3333, 0.4219], ["N", 0.0, 0.5, 0.4085], ["N", 0.1667, 0.8333, 0.4085], ["N", 0.0, 0.0, 0.4085], ["N", 0.1667, 0.3333, 0.4085], ["N", 0.3333, 0.6667, 0.4085], ["N", 0.3333, 0.1667, 0.4085], ["N", 0.5, 0.5, 0.4085], ["N", 0.6667, 0.8333, 0.4085], ["N", 0.5, 0.0, 0.4085], ["N", 0.6667, 0.3333, 0.4085], ["N", 0.8333, 0.6667, 0.4085], ["N", 0.8333, 0.1667, 0.4085], ["Ga", 0.0, 0.5, 0.3678], ["Ga", 0.1667, 0.8333, 0.3678], ["Ga", 0.0, 0.0, 0.3678], ["Ga", 0.1667, 0.3333, 0.3678], ["Ga", 0.3333, 0.6667, 0.3678], ["Ga", 0.3333, 0.1667, 0.3678], ["Ga", 0.5, 0.5, 0.3678], ["Ga", 0.6667, 0.8333, 0.3678], ["Ga", 0.5, 0.0, 0.3678], ["Ga", 0.6667, 0.3333, 0.3678], ["Ga", 0.8333, 0.6667, 0.3678], ["Ga", 0.8333, 0.1667, 0.3678], ["N", 0.1667, 0.6667, 0.3545], ["N", 0.3333, 1.0, 0.3545], ["N", 0.1667, 0.1667, 0.3545], ["N", 0.3333, 0.5, 0.3545], ["N", 0.5, 0.8333, 0.3545], ["N", 0.5, 0.3333, 0.3545], ["N", 0.6667, 0.6667, 0.3545], ["N", 0.8333, 1.0, 0.3545], ["N", 0.6667, 0.1667, 0.3545], ["N", 0.8333, 0.5, 0.3545], ["N", 0.0, 0.8333, 0.3545], ["N", 1.0, 0.3333, 0.3545], ["H", 0.3333, 1.0, 0.3332], ["H", 0.1667, 0.1667, 0.3332], ["H", 0.3333, 0.5, 0.3332], ["H", 0.5, 0.8333, 0.3332], ["H", 0.6667, 0.6667, 0.3332], ["H", 0.6667, 0.1667, 0.3332], ["H", 0.8333, 0.5, 0.3332], ["H", 0.0, 0.8333, 0.3332], ["H", 1.0, 0.3333, 0.3332], ["Ga", 0.0001, 0.498, 0.9976], ["Ga", 0.167, 0.8301, 0.0009], ["Ga", 0.0013, 0.9981, 0.0017], ["Ga", 0.1714, 0.342, 0.0017], ["Ga", 0.3377, 0.6729, 0.9981], ["Ga", 0.3341, 0.1666, 0.0054], ["Ga", 0.4965, 0.505, 0.9982], ["Ga", 0.6675, 0.8355, 0.0006], ["Ga", 0.5013, 0.0033, 0.9979], ["Ga", 0.6697, 0.3336, 0.0003], ["Ga", 0.8346, 0.6664, 0.003], ["Ga", 0.8288, 0.1635, 0.9966], ["N", 0.1652, 0.664, 0.0128], ["N", 0.3321, 0.9986, 0.0135], ["N", 0.1684, 0.1699, 0.0133], ["N", 0.3368, 0.5065, 0.0149], ["N", 0.5029, 0.8399, 0.0134], ["N", 0.5019, 0.3367, 0.0118], ["N", 0.6663, 0.6663, 0.013], ["N", 0.8376, 0.0046, 0.0132], ["N", 0.6679, 0.1675, 0.0133], ["N", 0.8341, 0.4984, 0.0135], ["N", 0.0028, 0.8325, 0.0152], ["N", 0.9958, 0.3295, 0.012], ["Ga", 0.1664, 0.6651, 0.0534], ["Ga", 0.3336, 0.9982, 0.0545], ["Ga", 0.1658, 0.1674, 0.0546], ["Ga", 0.3344, 0.502, 0.0543], ["Ga", 0.4998, 0.8339, 0.0535], ["Ga", 0.502, 0.336, 0.054], ["Ga", 0.6659, 0.6667, 0.0538], ["Ga", 0.8335, 0.0016, 0.0537], ["Ga", 0.6672, 0.166, 0.0535], ["Ga", 0.8344, 0.4995, 0.054], ["Ga", 0.0008, 0.8332, 0.055], ["Ga", 0.9979, 0.3323, 0.0531], ["N", 0.0, 0.5, 0.0674], ["N", 0.1667, 0.8333, 0.0674], ["N", 0.0, 0.0, 0.0674], ["N", 0.1667, 0.3333, 0.0674], ["N", 0.3333, 0.6667, 0.0674], ["N", 0.3333, 0.1667, 0.0674], ["N", 0.5, 0.5, 0.0674], ["N", 0.6667, 0.8333, 0.0674], ["N", 0.5, 0.0, 0.0674], ["N", 0.6667, 0.3333, 0.0674], ["N", 0.8333, 0.6667, 0.0674], ["N", 0.8333, 0.1667, 0.0674], ["Ga", 0.0, 0.5, 0.1081], ["Ga", 0.1667, 0.8333, 0.1081], ["Ga", 0.0, 0.0, 0.1081], ["Ga", 0.1667, 0.3333, 0.1081], ["Ga", 0.3333, 0.6667, 0.1081], ["Ga", 0.3333, 0.1667, 0.1081], ["Ga", 0.5, 0.5, 0.1081], ["Ga", 0.6667, 0.8333, 0.1081], ["Ga", 0.5, 0.0, 0.1081], ["Ga", 0.6667, 0.3333, 0.1081], ["Ga", 0.8333, 0.6667, 0.1081], ["Ga", 0.8333, 0.1667, 0.1081], ["N", 0.1667, 0.6667, 0.1215], ["N", 0.3333, 1.0, 0.1215], ["N", 0.1667, 0.1667, 0.1215], ["N", 0.3333, 0.5, 0.1215], ["N", 0.5, 0.8333, 0.1215], ["N", 0.5, 0.3333, 0.1215], ["N", 0.6667, 0.6667, 0.1215], ["N", 0.8333, 1.0, 0.1215], ["N", 0.6667, 0.1667, 0.1215], ["N", 0.8333, 0.5, 0.1215], ["N", 0.0, 0.8333, 0.1215], ["N", 1.0, 0.3333, 0.1215], ["Ga", 0.1667, 0.6667, 0.1622], ["Ga", 0.3333, 1.0, 0.1622], ["Ga", 0.1667, 0.1667, 0.1622], ["Ga", 0.3333, 0.5, 0.1622], ["Ga", 0.5, 0.8333, 0.1622], ["Ga", 0.5, 0.3333, 0.1622], ["Ga", 0.6667, 0.6667, 0.1622], ["Ga", 0.8333, 1.0, 0.1622], ["Ga", 0.6667, 0.1667, 0.1622], ["Ga", 0.8333, 0.5, 0.1622], ["Ga", 0.0, 0.8333, 0.1622], ["Ga", 1.0, 0.3333, 0.1622], ["N", 0.0, 0.5, 0.1755], ["N", 0.1667, 0.8333, 0.1755], ["N", 0.0, 0.0, 0.1755], ["N", 0.1667, 0.3333, 0.1755], ["N", 0.3333, 0.6667, 0.1755], ["N", 0.3333, 0.1667, 0.1755], ["N", 0.5, 0.5, 0.1755], ["N", 0.6667, 0.8333, 0.1755], ["N", 0.5, 0.0, 0.1755], ["N", 0.6667, 0.3333, 0.1755], ["N", 0.8333, 0.6667, 0.1755], ["N", 0.8333, 0.1667, 0.1755], ["Ga", 0.0, 0.5, 0.2163], ["Ga", 0.1667, 0.8333, 0.2163], ["Ga", 0.0, 0.0, 0.2163], ["Ga", 0.1667, 0.3333, 0.2163], ["Ga", 0.3333, 0.6667, 0.2163], ["Ga", 0.3333, 0.1667, 0.2163], ["Ga", 0.5, 0.5, 0.2163], ["Ga", 0.6667, 0.8333, 0.2163], ["Ga", 0.5, 0.0, 0.2163], ["Ga", 0.6667, 0.3333, 0.2163], ["Ga", 0.8333, 0.6667, 0.2163], ["Ga", 0.8333, 0.1667, 0.2163], ["N", 0.1667, 0.6667, 0.2296], ["N", 0.3333, 1.0, 0.2296], ["N", 0.1667, 0.1667, 0.2296], ["N", 0.3333, 0.5, 0.2296], ["N", 0.5, 0.8333, 0.2296], ["N", 0.5, 0.3333, 0.2296], ["N", 0.6667, 0.6667, 0.2296], ["N", 0.8333, 1.0, 0.2296], ["N", 0.6667, 0.1667, 0.2296], ["N", 0.8333, 0.5, 0.2296], ["N", 0.0, 0.8333, 0.2296], ["N", 1.0, 0.3333, 0.2296], ["H", 0.3333, 1.0, 0.2508], ["H", 0.1667, 0.1667, 0.2508], ["H", 0.3333, 0.5, 0.2508], ["H", 0.5, 0.8333, 0.2508], ["H", 0.6667, 0.6667, 0.2508], ["H", 0.6667, 0.1667, 0.2508], ["H", 0.8333, 0.5, 0.2508], ["H", 0.0, 0.8333, 0.2508], ["H", 1.0, 0.3333, 0.2508], ["O", 0.4481, 0.7002, 0.7196], ["O", 0.721, 0.0712, 0.8236], ["Si", 0.062, 0.5269, 0.8714], ["Si", 0.0336, 0.1955, 0.701], ["O", 0.7894, 0.6559, 0.8498], ["O", 0.8665, 0.5947, 0.7103], ["O", 0.6341, 0.115, 0.656], ["O", 0.8813, 0.3072, 0.6684], ["Si", 0.3288, 0.8824, 0.6345], ["O", 0.3731, 0.6434, 0.831], ["O", 0.5795, 0.3716, 0.7376], ["Y", 0.9176, 0.8775, 0.8369], ["O", 0.4738, 0.7158, 0.8824], ["O", 0.908, 0.2018, 0.717], ["O", 0.6632, 0.3624, 0.6218], ["O", 0.1077, 0.0261, 0.8095], ["O", 0.6187, 0.918, 0.9177], ["N", 0.8675, 0.1447, 0.6252], ["O", 0.7667, 0.8844, 0.8006], ["O", 0.1079, 0.465, 0.7437], ["Si", 0.6584, 0.2429, 0.8816], ["O", 0.1569, 0.8264, 0.9605], ["Si", 0.9927, 0.4484, 0.6512], ["O", 0.6391, 0.2078, 0.9146], ["Si", 0.1739, 0.9232, 0.8098], ["O", 0.7993, 0.3467, 0.7623], ["O", 0.1707, 0.0156, 0.6754], ["O", 0.8158, 0.6449, 0.6191], ["O", 0.5163, 0.8544, 0.7953], ["O", 0.4228, 0.6057, 0.6669], ["O", 0.9784, 0.4761, 0.9595], ["O", 0.7002, 0.8547, 0.9638], ["Y", 0.7352, 0.9457, 0.7162], ["Si", 0.8946, 0.8759, 0.9046], ["O", 0.9827, 0.9337, 0.8772], ["O", 0.0265, 0.9699, 0.9652], ["O", 0.2164, 0.667, 0.8706], ["O", 0.7259, 0.758, 0.9002], ["N", 0.5287, 0.1725, 0.8569], ["O", 0.9519, 0.1343, 0.8471], ["O", 0.3036, 0.3897, 0.7563], ["O", 0.5217, 0.9424, 0.7023], ["O", 0.0348, 0.7729, 0.816], ["N", 0.3154, 0.1838, 0.7229], ["Si", 0.0119, 0.828, 0.9537], ["Si", 0.6643, 0.1938, 0.7692], ["N", 0.3458, 0.6774, 0.9597], ["O", 0.6657, 0.7193, 0.6977], ["Si", 0.6794, 0.5095, 0.6322], ["O", 0.1272, 0.3584, 0.7941], ["O", 0.2793, 0.491, 0.9185], ["Si", 0.1654, 0.035, 0.7089], ["O", 0.041, 0.1851, 0.6679], ["Y", 0.8479, 0.51, 0.9334], ["Si", 0.1747, 0.8223, 0.7515], ["Si", 0.7004, 0.7368, 0.7816], ["O", 0.4721, 0.5095, 0.9606], ["Si", 0.4868, 0.216, 0.7267], ["Y", 0.9287, 0.4168, 0.7227], ["O", 0.2739, 0.7089, 0.6854], ["Si", 0.5609, 0.2609, 0.8244], ["O", 0.7772, 0.6458, 0.7801], ["Si", 0.7927, 0.5167, 0.8543], ["O", 0.7783, 0.0187, 0.6761], ["O", 0.9539, 0.5463, 0.8507], ["O", 0.1868, 0.3273, 0.7076], ["O", 0.155, 0.2888, 0.6201], ["Si", 0.392, 0.9982, 0.8611], ["Si", 0.2921, 0.6271, 0.6581], ["Y", 0.0617, 0.3603, 0.9292], ["Si", 0.4311, 0.6857, 0.7996], ["O", 0.1981, 0.3789, 0.9646], ["O", 0.1497, 0.4781, 0.6575], ["Si", 0.0781, 0.9156, 0.6481], ["N", 0.1706, 0.8651, 0.6264], ["O", 0.5343, 0.1284, 0.7473], ["Si", 0.201, 0.4533, 0.7676], ["Si", 0.8805, 0.6269, 0.6767], ["O", 0.2805, 0.9739, 0.8361], ["Si", 0.0853, 0.2604, 0.8662], ["O", 0.9542, 0.7871, 0.6668], ["O", 0.4457, 0.8899, 0.851], ["O", 0.3069, 0.6151, 0.7778], ["O", 0.6852, 0.3267, 0.9611], ["O", 0.7162, 0.4087, 0.828], ["O", 0.0443, 0.6721, 0.7597], ["Si", 0.3398, 0.5262, 0.9495], ["Y", 0.6938, 0.5877, 0.7309], ["O", 0.3506, 0.9588, 0.8931], ["Si", 0.7917, 0.0901, 0.8535], ["O", 0.7139, 0.0709, 0.7694], ["N", 0.3267, 0.7243, 0.6288], ["Si", 0.4987, 0.626, 0.6961], ["O", 0.3036, 0.8161, 0.7368], ["O", 0.0282, 0.0553, 0.7146], ["N", 0.7852, 0.1397, 0.9551], ["O", 0.4577, 0.4756, 0.7104], ["O", 0.9647, 0.4575, 0.6195], ["O", 0.4444, 0.2914, 0.8139], ["Si", 0.6785, 0.9729, 0.797], ["Si", 0.7492, 0.9779, 0.9417], ["Y", 0.3566, 0.8551, 0.933], ["O", 0.7273, 0.4179, 0.8825], ["O", 0.5274, 0.1842, 0.696], ["O", 0.0766, 0.4016, 0.8588], ["O", 0.88, 0.989, 0.9239], ["N", 0.4933, 0.0362, 0.9597], ["O", 0.4562, 0.0001, 0.6169], ["Si", 0.6303, 0.826, 0.8918], ["O", 0.3664, 0.9519, 0.6656], ["Si", 0.5155, 0.0541, 0.679], ["O", 0.968, 0.7965, 0.9209], ["Y", 0.9146, 0.5711, 0.7942], ["O", 0.5388, 0.5128, 0.6232], ["Si", 0.644, 0.1701, 0.9478], ["Y", 0.2382, 0.2568, 0.8107], ["Si", 0.7914, 0.1417, 0.656], ["O", 0.5985, 0.1855, 0.7995], ["O", 0.0431, 0.2234, 0.8977], ["O", 0.2224, 0.2733, 0.8533], ["O", 0.9988, 0.4999, 0.9029], ["Si", 0.3181, 0.3423, 0.7249], ["O", 0.7051, 0.7888, 0.7504], ["O", 0.7195, 0.9326, 0.8664], ["Si", 0.3767, 0.7913, 0.7109], ["O", 0.7768, 0.2031, 0.8721], ["O", 0.5453, 0.636, 0.7941], ["O", 0.1328, 0.9017, 0.7281], ["Si", 0.0258, 0.1558, 0.6348], ["O", 0.8784, 0.6783, 0.9651], ["O", 0.2388, 0.9173, 0.7798], ["N", 0.0231, 0.0039, 0.6267], ["O", 0.9837, 0.5664, 0.6696], ["Si", 0.3734, 0.7261, 0.8587], ["O", 0.7199, 0.5299, 0.6655]]}, "definitions": "The barrier for holes is the channel's valence edge less the insulator's, and that for electrons is the insulator's conduction edge less the channel's. By our own rule, the glass's valence edge passes over one filled level for every 20 anions, which in oxides usually puts it 0.2 to 0.7 eV under the highest, and with nitrogen can put it further. Its conduction edge passes over up to as many empty levels that are spread over fewer than ten atoms.", "run_times": ["r²SCAN and HSE06 on the channel's crystal (4 atoms): 11 s on 16 vCPUs (Intel Xeon).", "melt, quench and vibrations of the glass with PET-MAD, 6 runs (112 atoms): 1,981 to 2,638 s each on 4 vCPUs (AMD EPYC).", "r²SCAN relaxation of the glass in the DFT code, 6 runs (112 atoms): 280 to 476 s each on 16 vCPUs (Intel Xeon).", "levels of the glass in the DFT code, once with HSE06 and twice with dielectric-dependent PBE0, 6 runs (112 atoms): 243 to 401 s each on 16 vCPUs (Intel Xeon).", "melt and quench of the insulator on the channel with PET-MAD, 10 runs (303 atoms): 798 to 1,697 s each on 16 vCPUs (AMD EPYC, Intel Xeon).", "r²SCAN relaxation of the stack in the DFT code, 10 runs (393 atoms): 479 to 1,305 s each on 16 vCPUs (Intel Xeon)."]}